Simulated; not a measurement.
{"formula": "MnAuZn4", "space_group": "P6/mmm", "property": "Mössbauer parameters", "of": {"nucleus": "197Au"}, "method": {"name": "r²SCAN", "program": "dft", "known_error": "Those of linear gold(I) were 11 to 38% too small, and those of square-planar gold(III) up to 1.9 mm/s off, most of all where the measured one is near zero. These runs use the DFT code's usual PAW data, as the ground state did."}, "notes": ["The hyperfine field rests on the calculated magnetic order, leaves out its orbital and dipolar parts, which can be as large, and isn't given as a value. It has hardly been tested at this nucleus, and may be several times off.", "Spin–orbit coupling is left out, which can move the gradients at and beside Au. In our tests it moved some heavy elements' by next to nothing, and Bi's in Bi₂Se₃ by over half.", "The gradients are those of the magnetic state, whose order, uneven filling of the orbitals or slight distortion can give a site a gradient or an asymmetry that the structure's symmetry forbids.", "The remaining notes are on the crystal's structure and ground state.", "r²SCAN can give a metal moments that are too large, or that the real one lacks, and can choose the wrong order."], "caution": "The crystal's structure or ground state is in some doubt; see the notes after the results.", "values": {"sites": {"Au": {"isomer_shift_mm_per_s": null, "quadrupole_splitting_mm_per_s": -1.09, "Vzz_1e21_V_per_m2": -10.2, "asymmetry": 0, "Vzz_axis": "along c (towards a neighbouring Mn)", "contact_hyperfine_field_T": null}}}, "structure": {"cell": {"a": 4.325, "c": 5.419}, "sites": [["Mn", "1a", 0, 0, 0], ["Au", "1b", 0, 0, 0.5], ["Zn", "4h", "1/3", "2/3", 0.2431]], "relaxed_in": "r²SCAN", "starting_structure": "a calculated one from the Alexandria database"}, "ground_state": {"method": "r²SCAN", "program": "dft", "energy_above_hull_meV_per_atom": 36, "magnetic_order": "antiferromagnetic", "kind_of_order_is_decided_in_this_method": false}, "notes_on_the_results": {"notes": ["The parameters are for atoms at rest. Velocities are for the γ ray of 77.3 keV. The splitting has the sign of eQVzz, for the ground level's tabulated quadrupole moment Q of +547 mb (Stone, IAEA, INDC(NDS)-0833, 2021).", "At Au the isomer shift comes out as +2.08 mm/s.", "At Au the calculation gives a contact hyperfine field of zero.", "By Löwdin's projections in the DFT code, Au's d orbitals hold 9.73 electrons, and dxy + dx²−y² − (dxz + dyz)/2 − dz² is +0.04, with z along the axis of Vzz. These counts move charge from anions to cations, so they compare only between sites with like neighbours, and to about 0.03 electron. A positive imbalance makes Vzz more positive, but uneven p orbitals, which aren't counted, often outweigh it.", "The isomer shift is against a source in Pt, from the density at the nucleus by a straight line that is fitted to the measured shifts of 12 sites. It misses those by nearly a fifth of their range, so the shift isn't given as a value.", "The remaining notes are on the crystal's structure and ground state.", "The magnetic order is undecided, since the lowest states are too close to rank with confidence."]}, "run_times": {"this_property": ["r²SCAN single point with electric field gradients (12 atoms, 1,350 k-points, spin-polarised): 8.8 min on 4 vCPUs (Intel Xeon).", "r²SCAN single point with electric field gradients on a coarser k-mesh as a check (12 atoms, 720 k-points, spin-polarised): 2.6 min on 4 vCPUs (Intel Xeon).", "r²SCAN single point (12 atoms, 720 k-points, spin-polarised): 15 s on 16 vCPUs (AMD EPYC).", "Together these used 50 vCPU-minutes."]}}